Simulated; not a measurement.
{"step": "CH3CCH* + O* → CH2CCH* + OH*", "face": "W(110)", "about": "Part of a network of reactions for the thermal atomic layer deposition of W on itself. The slab was cut from the crystal at rev-vdW-DF2's lattice (a = 3.172 Å), and is 6.7 Å thick, with its lowest 50% of atoms held. In rev-vdW-DF2's tests of this slab with Cl, CO and an adatom, a finer k-mesh than the energies' moved an energy of adsorption by up to 0.04 eV (2.1%), a wider cell (where the site was the same) by 0.010 eV (0.5%), and more held layers by 0.02 eV (0.8%), where the percentages are of those energies' mean size.", "method": "Plane-wave PAW DFT in our DFT code. rev-vdW-DF2 made the structures and vibrations, from starts that learned potentials proposed, and r²SCAN+rVV10, optB88-vdW and RPBE are single points on those structures. optB88-vdW is close kin to rev-vdW-DF2, so their agreement shows little, and RPBE has no dispersion, so it binds large fragments too weakly. A star marks what is adsorbed. Each fragment is alone in its cell on a clean face, where a film that grows is crowded and rough. Energies are electronic, with no zero-point energy unless they say so. The slab is W64, with its lowest 32 atoms held, in a cell of 1.14 nm² by 22.5 Å, with a dipole correction. Its k-mesh is 3×3 for structures and 3×3 for energies, which are extrapolated from a Gaussian smearing of 0.2 eV. Each energy had a search for lower electronic states. rev-vdW-DF2's also tested for a magnet, and the other methods have spin only where it found one. Wavenumbers are with the slab held still, so by the reduced mass the stretch of a bond to one of its atoms is too low, by up to about half where that atom is much the lighter. Reactants and products are each at their lowest found, and apart, from runs that aren't among those timed here. Atoms count as bonded within 1.22 times the sum of their covalent radii plus 0.1 Å, and hollows of different stacking aren't told apart.", "search": "The learned potential PET-MAD began 18 scans and 40 guesses with the bonds half made, and refined the lowest, which it also tried at 24 other places. Another learned potential climbed from 32 copies of the lowest tops. DFT tried 4 of the lowest paths, and a lower one may exist. Moves between sites and conformers are taken to be faster than the step. One calculator jumped between all these structures, which is the likely cause of any warning on its trajectory's energy.", "known_errors": ["Against 15 barriers of small molecules on Ru, Rh, Ir and NiAl, derived from measurements (three are those of functionals that match molecular beams, one of them RPBE), the mean absolute error was 0.41 eV (46% of the mean size) in rev-vdW-DF2, 0.50 (55%) in r²SCAN+rVV10, 0.35 (39%) in optB88-vdW and 0.16 (18%) in RPBE. On average rev-vdW-DF2 put the 7 from the gas 0.56 eV (77%) too low, the 5 splittings on the surface 0.29 eV (31%) too low and the 3 recombinations 0.28 eV (22%) too high. In rev-vdW-DF2, 29 differences between them of over 0.2 eV (0.87 on average) were 58% off, and 86% had the right sign. So rev-vdW-DF2 missed our pass mark (0.2 eV and 25%, with differences under 50% off and 85% right in sign). RPBE met it. Trends between faces are barely tested. No measured case had a halogen, a precursor or a large ligand, or was on Mo or a silicide.", "A random 162 steps were searched again on PET-MAD alone, about three times as hard and from another seed. In rev-vdW-DF2 its top was over 0.1 eV lower (about 14% of a typical barrier) in 24, and that much higher in 11. Only 10 of the lower ones were converged saddles that lead to the products, and those were at most 0.5 eV lower.", "As a test of the program alone, VASP made r²SCAN+rVV10 single points on the same structures for 1099 steps of smaller fragments without spin. Its barriers differed from our DFT code's by a mean 0.004 eV (0.6% of their mean size), and by at most 0.03."], "outcome": "The top is a saddle that was converged on DFT's forces, with a negative curvature along its mode. DFT relaxations from its two sides gave the structures before and after it. Those could stop at 0.05 eV/Å, so either may be a shelf and no true minimum.", "top_above_the_reactants_eV": {"rev-vdW-DF2": 1.71, "r²SCAN+rVV10": 1.85, "optB88-vdW": 1.78, "RPBE": 1.84, "range": "0.14 eV, 8% of their mean size (0.14 eV without RPBE)"}, "reaction_energy_eV": {"rev-vdW-DF2": 1.38, "r²SCAN+rVV10": 1.44, "optB88-vdW": 1.42, "RPBE": 1.48, "range": "0.10 eV, 7% of their mean size (0.06 eV without RPBE)", "signs": "agree"}, "rates": {"about": "By transition-state theory, at kT/h over the highest in free energy of the top and the two sides, with no tunnelling, diffusion or count of equivalent paths. Where two fragments meet, a constant is per site, and is to be multiplied by both coverages. The adsorbate's atoms vibrate harmonically on a rigid slab, with imaginary modes and those under 50 cm⁻¹ raised to that, which understates the entropy of what is loosely bound.", "°C": [200, 300, 400], "forward": {"rev-vdW-DF2_zero_point_change_to_the_top_eV": -0.15, "rev-vdW-DF2_prefactor_over_the_top_at_300_°C_per_s": "2.9e+12", "log10_rate_constant_per_s": {"rev-vdW-DF2": [-4.2, -1.2, 0.8], "r²SCAN+rVV10": [-5.7, -2.5, -0.2], "optB88-vdW": [-5.0, -1.9, 0.3], "RPBE": [-5.5, -2.4, -0.1], "range": [1.5, 1.3, 1.0], "range_without_RPBE": [1.5, 1.3, 1.0]}}, "backward": {"rev-vdW-DF2_zero_point_change_to_the_top_eV": -0.11, "rev-vdW-DF2_prefactor_over_the_top_at_300_°C_per_s": "4.0e+12", "log10_rate_constant_per_s": {"rev-vdW-DF2": [10.3, 10.7, 11.0], "r²SCAN+rVV10": [9.5, 10.0, 10.4], "optB88-vdW": [9.9, 10.4, 10.7], "RPBE": [10.0, 10.4, 10.8], "range": [0.8, 0.7, 0.6], "range_without_RPBE": [0.8, 0.7, 0.6]}}}, "in_rev-vdW-DF2": {"apart": {"CH3CCH*": "C to 3 W (×2)", "O*": "O to 3 W", "CH2CCH*": "C to 3 W (×2); C to 1 W", "OH*": "O to 3 W"}, "along_the_path": {"before": {"eV_against_the_top_on_the_structures_mesh": -1.62, "parting_C4–H7_Å": 1.1, "forming_H7–O8_Å": 2.65, "bonded": "C to 3 W (×2); O to 3 W"}, "top": {"eV_against_the_top_on_the_structures_mesh": 0.0, "parting_C4–H7_Å": 1.5, "forming_H7–O8_Å": 1.18, "bonded": "C to 3 W (×2); C to 1 W; O to 2 W"}, "after": {"eV_against_the_top_on_the_structures_mesh": -0.25, "parting_C4–H7_Å": 2.21, "forming_H7–O8_Å": 0.98, "bonded": "C to 3 W (×2); C to 1 W; O to 2 W"}}, "at_the_top": {"bonds_to_the_slab_Å": {"C1–W(s)": [2.15, 2.32, 2.35], "C3–W(s)": [2.13, 2.24, 2.33], "C4–W(s)": [2.4], "O8–W(s)": [2.05, 2.06]}, "own_bonds_Å": {"C1–H2": 1.1, "C1–C3": 1.43, "C3–C4": 1.47, "C4–H5": 1.1, "C4–H6": 1.09, "H7–O8": 1.18}, "bader_charge_e": -2.11, "bader_charges_e": {"C1": -0.64, "H2": 0.07, "C3": -0.65, "C4": -0.3, "H5": 0.05, "H6": 0.04, "H7": 0.44, "O8": -1.13}, "work_function_eV": {"clean": 5.02, "with_it": 4.62}, "d_band_centre_of_the_bonded_atoms_when_clean_eV": 0.0, "largest_move_of_a_slab_atom_Å": 0.09, "wavenumbers_cm-1": "1229i 147 255 299 324 334 364 425 446 549 593 652 785 868 916 999 1071 1207 1298 1331 1396 2919 2943 3043", "structure_Å": "C1 0.00 0.00 1.56; H2 0.37 -0.28 2.56; C3 -1.12 0.88 1.50; C4 -2.13 1.41 2.43; H5 -2.44 0.66 3.18; H6 -1.90 2.37 2.90; H7 -3.51 1.08 1.96; O8 -4.48 0.55 1.53; W(s) 0.33 1.75 0.04; W(s) 1.25 -0.87 0.04; W(s) -1.50 -0.90 0.04; W(s) -2.42 1.79 0.07; W(s) -5.25 1.76 0.05; W(s) -4.24 -0.88 0.09"}}, "run_times": ["a search for a fragment's poses with the learned potential PET-MAD (71 atoms): 207 s on 16 vCPUs (AMD EPYC).", "a search for a step's saddles with the learned potential PET-MAD (72 atoms): 902 s on 16 vCPUs (AMD EPYC).", "rev-vdW-DF2 search for a saddle and its ends in our DFT code, with the learned potential PET-MAD choosing the steps, 2 runs (72 atoms): 565 to 1,856 s each on 16 vCPUs (AMD EPYC).", "rev-vdW-DF2 relaxation of a slab in our DFT code (64 atoms): 78 s on 16 vCPUs (Intel Xeon).", "rev-vdW-DF2 single point on a slab in our DFT code, with a search for lower electronic states, 3 runs (64 to 72 atoms): 35 to 337 s each on 16 vCPUs (AMD EPYC).", "r²SCAN+rVV10 single point on a slab in our DFT code, with a search for lower electronic states, 2 runs (64 to 72 atoms): 196 to 372 s each on 16 vCPUs (Intel Xeon).", "optB88-vdW single point on a slab in our DFT code, with a search for lower electronic states, 2 runs (64 to 72 atoms): 66 to 75 s each on 16 vCPUs (AMD EPYC).", "RPBE single point on a slab in our DFT code, with a search for lower electronic states, 2 runs (64 to 72 atoms): 36 to 53 s each on 16 vCPUs (AMD EPYC, Intel Xeon).", "searches for saddles and their ends with a learned potential, and not DFT (72 atoms): 19 s on one shared H100.", "rev-vdW-DF2 force constants of an adsorbate by finite differences in our DFT code, 2 runs (72 atoms): 1,225 to 2,212 s each on 16 vCPUs (Intel Xeon)."]}